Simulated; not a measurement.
{"formula": "Gd3Y13O24", "space_group": "P1", "property": "Mössbauer parameters", "of": {"nucleus": "155Gd"}, "method": {"name": "r²SCAN", "program": "dft", "known_error": "In our tests its isomer shifts missed 17 measured ones by 0.02 mm/s on average, of a range of 0.7."}, "notes": ["The parameters are for atoms at rest. Velocities are for the γ ray of 86.5 keV. The coupling is eQVzz, for the ground level's tabulated quadrupole moment Q of +1270 mb (Stone, IAEA, INDC(NDS)-0833, 2021). A site's number counts its element's sites in the structure's order.", "The isomer shift is against a source in SmPd₃, from the density at the nucleus by a straight line that is fitted to the measured shifts of 17 sites. Thirteen of those sites are in closely related silicides, and none is in an oxide. In our tests on three metals, Vzz was 0.4 to 1.6 times the measured one.", "Spin–orbit coupling is left out, which can move the gradients at and beside Gd. In our tests it moved some heavy elements' by next to nothing, and Bi's in Bi₂Se₃ by over half.", "The gradients are those of the magnetic state, whose order, uneven filling of the orbitals or slight distortion can give a site a gradient or an asymmetry that the structure's symmetry forbids.", "The remaining notes are on the crystal's structure and ground state.", "The gap in r²SCAN is typically 20 to 30% too narrow, by our tests.", "r²SCAN can choose the wrong magnetic order, or give one to a crystal that really has none."], "caution": "The crystal's structure or ground state is in some doubt; see the notes after the results.", "values": {"sites": {"Gd1": {"isomer_shift_mm_per_s": 0.48, "quadrupole_coupling_mm_per_s": -6.13, "Vzz_1e21_V_per_m2": -13.9, "asymmetry": 0.54, "Vzz_axis": "at 46° to its shortest bond (to O)"}, "Gd2": {"isomer_shift_mm_per_s": 0.48, "quadrupole_coupling_mm_per_s": -6.11, "Vzz_1e21_V_per_m2": -13.9, "asymmetry": 0.54, "Vzz_axis": "at 43° to its shortest bond (to O)"}, "Gd3": {"isomer_shift_mm_per_s": 0.48, "quadrupole_coupling_mm_per_s": -6.23, "Vzz_1e21_V_per_m2": -14.2, "asymmetry": 0.47, "Vzz_axis": "at 45° to its shortest bond (to O)"}}, "mean_isomer_shift_mm_per_s": 0.48}, "structure": {"cell": {"a": 9.208, "b": 9.224, "c": 9.224, "alpha": 109.5, "beta": 109.43, "gamma": 109.44}, "sites": [["Gd", "1a", 0, 0, 0], ["Gd", "1a", 0.0318, 0.2173, 0.7483], ["Gd", "1a", 0.8128, 0.5308, 0.781], ["Y", "1a", 0.0321, 0.7165, 0.2502], ["Y", "1a", 0.0654, 0.5007, 0.5638], ["Y", "1a", 0.2506, 0.4686, 0.2832], ["Y", "1a", 0.2818, 0.2492, 0.5306], ["Y", "1a", 0.283, 0.7504, 0.032], ["Y", "1a", 0.3153, 0.0322, 0.7806], ["Y", "1a", 0.4981, 0.998, 0.4976], ["Y", "1a", 0.5309, 0.7827, 0.8137], ["Y", "1a", 0.532, 0.2816, 0.3131], ["Y", "1a", 0.564, 0.4995, 0.0642], ["Y", "1a", 0.7483, 0.966, 0.2804], ["Y", "1a", 0.7813, 0.25, 0.0333], ["Y", "1a", 0.781, 0.7483, 0.5294], ["O", "1a", 0.0104, 0.218, 0.4856], ["O", "1a", 0.0111, 0.4893, 0.303], ["O", "1a", 0.0216, 0.2639, 0.0031], ["O", "1a", 0.0462, 0.4827, 0.8028], ["O", "1a", 0.0523, 0.9752, 0.7678], ["O", "1a", 0.0555, 0.7918, 0.046], ["O", "1a", 0.239, 0.9784, 0.4994], ["O", "1a", 0.2533, 0.2109, 0.2636], ["O", "1a", 0.2722, 0.7823, 0.7928], ["O", "1a", 0.2931, 0.7178, 0.2705], ["O", "1a", 0.316, 0.2917, 0.8008], ["O", "1a", 0.3244, 0.5205, 0.5638], ["O", "1a", 0.51, 0.7068, 0.0203], ["O", "1a", 0.5111, 0.5209, 0.2916], ["O", "1a", 0.5206, 0.0198, 0.2592], ["O", "1a", 0.5413, 0.2381, 0.0624], ["O", "1a", 0.5499, 0.2773, 0.5705], ["O", "1a", 0.5543, 0.0116, 0.7608], ["O", "1a", 0.7369, 0.7383, 0.7567], ["O", "1a", 0.7476, 0.9854, 0.5387], ["O", "1a", 0.7709, 0.4772, 0.9921], ["O", "1a", 0.7889, 0.0208, 0.0728], ["O", "1a", 0.8126, 0.5091, 0.5171], ["O", "1a", 0.8237, 0.7601, 0.3023]], "relaxed_in": "r²SCAN", "starting_structure": "a calculated one from the Materials Project"}, "ground_state": {"method": "r²SCAN", "program": "dft", "energy_above_hull_meV_per_atom": 1, "magnetic_order": "ferrimagnetic", "kind_of_order_is_decided_in_this_method": false}, "notes_on_the_results": {"notes": ["No hyperfine field is given, since in our tests at Eu and Gd its contact part was 3 to 8 times the whole measured field.", "The remaining notes are on the crystal's structure and ground state.", "The magnetic order is undecided, since the lowest states are too close to rank with confidence."]}, "run_times": {"this_property": ["r²SCAN single point with electric field gradients (40 atoms, 4×4×4 k-mesh, spin-polarised): 3.4 min on 16 vCPUs (AMD EPYC)."]}}